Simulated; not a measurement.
{"formula": "TiVPt2", "space_group": "P4/mmm", "property": "magnetic moments under pressure", "method": {"name": "r²SCAN, from cells of slightly less and more volume with the shape and atoms relaxed, at 0 K", "program": "dft", "known_error": "In our tests of r²SCAN on three strongly magnetic metals, the net moment's fall with pressure was within 12% of the measured one in two of them, but three times too small in YFe₂, and in 29 crystals whose d ln m/d ln V was 1 or more, another meta-GGA found no magnetic order in half, and typically differed by a factor of two in the rest."}, "notes": ["The values leave out spin–orbit coupling.", "The remaining notes are on the crystal's structure and ground state.", "r²SCAN can give a metal moments that are too large, or that the real one lacks, and can choose the wrong order."], "caution": "The crystal's structure or ground state is in some doubt; see the notes after the results.", "values": {"log_moment_slope_with_log_volume": 1.55, "hydrostatic_bulk_modulus_GPa": 214}, "structure": {"cell": {"a": 3.913, "c": 3.883}, "sites": [["Ti", "1a", 0, 0, 0], ["V", "1c", 0.5, 0.5, 0], ["Pt", "2e", 0, 0.5, 0.5]], "relaxed_in": "r²SCAN", "starting_structure": "a calculated one from the Alexandria database"}, "ground_state": {"method": "r²SCAN", "program": "dft", "energy_above_hull_meV_per_atom": 0, "magnetic_order": "antiferromagnetic"}, "notes_on_the_results": {"notes": ["With 2% less and more volume (steps of 0.02 in ln V), and the shape and atoms relaxed, in the same magnetic order, the pressure changes by +4.50 and −4.07 GPa, which is a bulk modulus of 214 GPa. Each 1% of volume changes a by 0.37% and c by 0.26%.", "The integral of the spin density's size, which is 0.57 μB per atom, changes by −3.16% when squeezed and by +3.06% when stretched, so d ln m/d ln V is 1.55.", "The remaining notes are on the crystal's structure and ground state.", "In its magnetic order, a distortion strains the crystal by up to 0.3%, which is averaged out in the structure that is given."]}, "run_times": {"this_property": ["r²SCAN relaxation in a fixed cell, 6 runs (8 atoms, 800 k-points, spin-polarised, 1 step): 17 to 24 s each on 16 vCPUs (AMD EPYC), summing to 2.0 min."]}}